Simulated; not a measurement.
{"material": "amorphous Al₆₂Y₂₁Hf₁₇ oxide", "nominal_atomic_percent": {"Al": 23.98, "Hf": 6.58, "O": 61.32, "Y": 8.12}, "how_its_cells_were_made": "The learned potential PET-MAD-S 1.6 cooled 6 melts of about 100 atoms (starting temperature 3200 to 4000 K) at 70 to 87 K/ps, with its pressure corrected to DFT's, to 45% of their starting temperature, and then to 300 K in a few ps. VASP, in r²SCAN+rVV10 without spin, then relaxed each glass's atoms and volume at 0 K. Springs kept the hot anions from pairing. So fast a quench leaves more disorder than a real glass has, and the composition may really crystallise or unmix.", "cell": "Number 5 of 6. One cell's values scatter about the glass's.", "atoms_in_the_cell": {"Al": 24, "Hf": 7, "O": 62, "Y": 8}, "structure": {"method": "A learned potential's quench, last relaxed in r²SCAN+rVV10 by our DFT code.", "cubic_cell_side_angstrom": 10.589, "positions_angstrom": {"Al": [[10.52, 5.33, 2.94], [0.08, 8.23, 9.08], [3.76, 7.4, 9.93], [4.02, 1.24, 7.09], [3.54, 3.42, 1.66], [2.84, 10.15, 9.33], [7.65, 5.01, 3.41], [9.54, 9.08, 4.42], [6.63, 7.55, 8.52], [9.54, 1.6, 4.45], [9.95, 2.63, 1.36], [7.61, 2.79, 7.76], [9.31, 7.54, 6.63], [1.54, 7.34, 4.67], [6.36, 6.54, 0.83], [1.98, 2.46, 9.22], [10.56, 4.62, 5.44], [9.04, 6.92, 0.83], [9.44, 5.56, 8.4], [7.07, 9.61, 10.35], [4.47, 9.74, 1.36], [3.9, 6.31, 3.19], [2.03, 0.94, 1.33], [7.87, 4.13, 10.1]], "Hf": [[5.56, 5.34, 6.12], [6.14, 2.5, 4.92], [9.45, 9.99, 1.76], [4.82, 3.7, 9.56], [3.92, 8.16, 6.51], [3.99, 10.38, 4.15], [2.23, 5.54, 7.69]], "O": [[3.54, 9.05, 0.01], [3.42, 4.64, 2.88], [3.57, 10.18, 7.71], [4.5, 6.76, 4.86], [2.52, 7.41, 3.16], [4.24, 5.0, 8.0], [1.32, 4.1, 8.78], [8.38, 0.13, 0.18], [5.49, 7.28, 9.91], [3.09, 1.24, 5.54], [8.34, 3.02, 0.78], [6.89, 3.81, 6.48], [8.47, 1.25, 7.81], [1.66, 4.33, 6.25], [0.46, 6.53, 8.77], [2.73, 1.03, 10.29], [2.59, 9.19, 5.18], [7.53, 8.01, 0.51], [8.22, 6.89, 8.1], [5.81, 10.51, 0.6], [3.69, 2.4, 8.38], [0.28, 3.96, 1.97], [4.56, 3.82, 5.26], [10.14, 0.06, 5.09], [10.58, 6.53, 1.69], [8.73, 3.93, 8.51], [6.85, 9.31, 8.63], [0.03, 8.86, 2.99], [9.83, 8.99, 7.71], [2.45, 2.24, 2.41], [3.22, 7.52, 8.31], [6.93, 3.43, 3.28], [0.05, 8.02, 5.41], [6.38, 5.03, 10.42], [1.16, 1.32, 8.02], [8.17, 9.42, 3.21], [2.53, 6.61, 0.26], [3.0, 10.3, 2.22], [9.48, 1.38, 2.6], [8.17, 8.47, 5.58], [5.1, 9.21, 2.88], [10.01, 8.36, 0.14], [0.65, 10.52, 1.04], [5.05, 2.89, 0.95], [9.83, 5.74, 6.63], [7.82, 6.08, 1.99], [1.01, 5.63, 4.26], [2.33, 6.9, 6.17], [5.72, 1.33, 6.64], [2.94, 3.78, 0.03], [5.69, 7.19, 7.09], [7.88, 1.45, 5.04], [6.85, 5.89, 4.68], [5.3, 9.44, 5.46], [0.38, 2.31, 10.53], [5.23, 6.71, 2.14], [0.06, 2.88, 4.9], [1.27, 9.48, 9.07], [9.15, 5.53, 10.26], [5.23, 1.32, 3.56], [9.26, 4.92, 4.05], [6.57, 2.83, 9.2]], "Y": [[1.53, 8.31, 1.47], [10.04, 0.72, 9.24], [1.13, 10.25, 6.55], [6.69, 1.8, 1.69], [7.34, 10.37, 6.64], [6.48, 8.0, 4.0], [1.01, 5.03, 0.13], [2.47, 3.27, 4.55]]}}, "density": {"method": "The volume that VASP's r²SCAN+rVV10 gave after the learned potential's quench.", "known_error": "It was 4% from the measured density (root mean square) in 45 oxide glasses and dense films.", "g_per_cm3": 5.04}, "thermal_conductivity": {"method": "Calculated by the harmonic theory of Allen and Feldman, in r²SCAN+rVV10 without spin, by our plane-wave PAW DFT code. That relaxed the cell's atoms again at its volume, to 0.003 eV/Å, and found its force constants by perturbation theory, at 500 eV and Γ. They were interpolated to 4×4×4 wavevectors, with the long-ranged forces of the Born charges. A mode's diffusivity sums its couplings to the others by the heat flux, and we gave that sum's delta function a Gaussian's standard deviation of 1.3 meV, which is four spacings of the lower half of the modes. The modes have Bose–Einstein statistics, and the structure is frozen at every temperature. Anharmonicity, the long free paths of sound waves, any electrons' heat and a film's interfaces are left out.", "known_error": "It usually reads low, and it failed its check on films. For about 55 bulk oxide glasses at room temperature, it gave a median 0.8 of the measured value, and 0.65 to 1.1 for eight in ten. About a quarter of those were measured as diffusivities, which we multiplied by our own heat capacities. For 19 oxide and nitride films the median was 0.8 too, but that range was 0.5 to 1.6, and it predicted the changes between one laboratory's films no better than assuming none. In–Zn and In–Ga–Zn oxides read 0.45 to 0.75, and no oxide of Hf or Zr could be checked. Other temperatures are nearly unchecked, and the cold values can be much lower still, as Si₃N₄'s was at 100 K.", "at_300_k_w_per_m_k": 1.04, "along_x_y_and_z_at_300_k_w_per_m_k": [0.995, 1.06, 1.05], "by_temperature_w_per_m_k": {"100 K": 0.45, "150 K": 0.666, "200 K": 0.83, "250 K": 0.95, "300 K": 1.04, "400 K": 1.15, "500 K": 1.21, "600 K": 1.25}}, "dielectric_response": {"method": "Perturbation theory in r²SCAN+rVV10 by our DFT code, on a shifted 2×2×2 mesh, with the ions' part from the harmonic modes at Γ. One soft mode can dominate that part in a cell.", "known_error": "These weren't themselves checked against measurements. In 356 oxide cells both constants were a median 2% above those of a method in VASP, whose static constant erred by about 25% against measured oxides. That one was 1.6 to 1.8 times too high for five of nine films with much La or Zr, and only 0.4 to 0.6 of the four highest measured constants, those of Nb₂O₅, SrTa₂O₆, LaLuO₃ and a bismuth borate.", "electronic_dielectric_constant": 3.38, "static_dielectric_constant": 13.7, "mean_born_charges_e": {"Al": 2.82, "Hf": 4.64, "O": -2.1, "Y": 3.77}}, "run_times": ["r²SCAN+rVV10 relaxation, perturbation theory with a field and Allen–Feldman sums in our DFT code (101 atoms): 552 s on 16 vCPUs (AMD EPYC)."]}